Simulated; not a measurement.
{"formula": "Sc3AuN", "space_group": "R-3c", "property": "electric field gradients and quadrupole couplings", "method": {"name": "r²SCAN", "program": "dft", "known_error": "These runs use's own PAW data, which differ from the ground state's."}, "notes": ["The gradients are for atoms at rest. Vzz is the tensor's principal value of largest size. A coupling is the size of eQVzz/h, for the isotope's tabulated quadrupole moment Q (Stone, IAEA, INDC(NDS)-0833, 2021).", "Spin–orbit coupling is left out, which can move the gradients at and beside Au. In our tests it moved some heavy elements' by next to nothing, and Bi's in Bi₂Se₃ by over half."], "caution": "Some of these results are doubtful; see the notes after them.", "values": {"sites": {"Sc": {"Vzz_1e21_V_per_m2": -6.03, "asymmetry": 0.01, "isotope": "45Sc", "quadrupole_coupling_size_MHz": 32.1, "highest_NQR_line_MHz": 6.87}, "Au": {"Vzz_1e21_V_per_m2": -13.3, "asymmetry": 0.0, "Vzz_axis": "along c", "isotope": "197Au", "quadrupole_coupling_size_MHz": 176, "highest_NQR_line_MHz": 88.1}, "N": {"Vzz_1e21_V_per_m2": 0.1, "asymmetry": 0.0, "isotope": "14N", "quadrupole_coupling_size_MHz": 0.05, "highest_NQR_line_MHz": 0.038}}}, "structure": {"cell": {"a": 6.207, "c": 15.136}, "sites": [["Sc", "18e", 0.4432, 0, 0.25], ["Au", "6a", 0, 0, 0.25], ["N", "6b", 0, 0, 0]], "relaxed_in": "r²SCAN", "starting_structure": "a calculated one from the Alexandria database"}, "ground_state": {"method": "r²SCAN", "program": "dft", "energy_above_hull_meV_per_atom": 0, "magnetic_order": "none"}, "notes_on_the_results": {"notes": ["By Löwdin's projections in the DFT code, Au's d orbitals hold 9.51 electrons, and dxy + dx²−y² − (dxz + dyz)/2 − dz² is −0.01, with z along the axis of Vzz. These counts move charge from anions to cations, so they compare only between sites with like neighbours, and to about 0.03 electron. A positive imbalance makes Vzz more positive, but uneven p orbitals, which aren't counted, often outweigh it.", "The gradient at Au is less sure than the known error says. Those of linear gold(I) were 11 to 38% too small, and those of square-planar gold(III) up to 1.9 mm/s off, most of all where the measured one is near zero.", "At Sc and N, a coarser mesh of k-points may change the gradient by up to a quarter, or by 0.04 × 10²¹ V/m² where it is small."]}, "run_times": {"this_property": ["r²SCAN single point with electric field gradients (10 atoms, 13×13×13 k-mesh): 1.9 min on 4 vCPUs (Intel Xeon).", "r²SCAN single point with electric field gradients on a coarser k-mesh as a check (10 atoms, 11×11×11 k-mesh): 34 s on 4 vCPUs (Intel Xeon).", "r²SCAN single point (10 atoms, 8×8×8 k-mesh): 30 s on 4 vCPUs (Intel Xeon).", "Together these used 12 vCPU-minutes."]}}